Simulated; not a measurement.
{"formula": "HoHO", "space_group": "F-43m", "property": "Seebeck coefficient against doping and temperature", "of": {"carriers": "holes"}, "method": {"name": "Boltzmann equation at a constant relaxation time, on r²SCAN's bands with spin–orbit coupling", "program": "VASP 6.6.1 and BoltzTraP2 26.3.1", "known_error": "In our only tests with gaps over 1 eV in r²SCAN, on three oxides and TiCoSb, whose gaps reach 2.2 eV, it fell short of all 14 measured coefficients, typically by a third."}, "notes": ["The bands are VASP's, with its own PAW files, since our DFT code can't give spin–orbit coupling with the PAW files that we made to hold 4f in the core. So their gap without the coupling can differ from the ground state's.", "BoltzTraP2 interpolated the bands from 353 k-points that symmetry leaves distinct, and misses further points near the edges by about 1 meV.", "Each mass is that of one parabolic band with as many holes and the same conductivity or Seebeck coefficient.", "While one sign of carrier conducts, the coefficient depends on how the relaxation time changes with energy, and not on its length. The second set of values has scattering in proportion to the density of states, which in doped crystals missed measurements by more, nearly always falling short, and sometimes had the wrong sign.", "Doping only moves the Fermi level in the static crystal's bands, which is crude at 10²¹ per cm³. Phonon drag and polarons are left out, and whether the crystal can be so doped or so heated isn't calculated.", "The remaining notes are on the crystal's structure and ground state.", "Ho is calculated as trivalent, with its 4f electrons held in the core, so their moment and levels are left out. Its PAW file is pslibrary's, regenerated with an added f projector that was set by agreement with VASP.", "The gap in r²SCAN is usually too narrow, but the 4f levels that are left out, above all Pr's and Tb's, can really lie inside a wide gap, and make the real one narrower still."], "caution": "Some of these results are doubtful; see the notes after them.", "values": {"net_doping_per_cm3": [1e+18, 1e+19, 1e+20, 1e+21], "seebeck_coefficient_microvolt_per_K": {"300 K": [772, 573, 376, 191], "600 K": [850, 652, 453, 257], "900 K": [883, 685, 486, 288]}, "seebeck_coefficient_with_scattering_by_density_of_states_microvolt_per_K": {"300 K": [713, 515, 320, 151], "600 K": [826, 628, 431, 242], "900 K": [879, 681, 483, 288]}, "conductivity_over_relaxation_time_1e18_per_ohm_m_s": {"300 K": [0.018, 0.18, 1.8, 19], "600 K": [0.019, 0.19, 1.9, 19], "900 K": [0.019, 0.19, 1.9, 19]}, "fermi_level_below_the_valence_band_top_eV": {"300 K": [-0.16, -0.1, -0.04, 0.03], "600 K": [-0.38, -0.26, -0.14, -0.01], "900 K": [-0.62, -0.44, -0.26, -0.07]}, "conductivity_mass_in_electron_masses": {"300 K": [1.5, 1.5, 1.5, 1.5], "600 K": [1.5, 1.5, 1.5, 1.5], "900 K": [1.5, 1.5, 1.5, 1.5]}, "seebeck_mass_in_electron_masses": {"300 K": [8.6, 8.6, 8.7, 8.9], "600 K": [7.9, 7.9, 7.9, 7.7], "900 K": [6.8, 6.8, 6.8, 6.6]}, "highest_power_factor_over_relaxation_time_1e10_W_per_m_K2_s": {"300 K": 68, "600 K": 130, "900 K": 160}, "doping_at_that_power_factor_per_cm3": {"300 K": 1e+21, "600 K": 1e+21, "900 K": 1e+21}, "seebeck_coefficient_at_that_power_factor_microvolt_per_K": {"300 K": 191, "600 K": 257, "900 K": 288}, "gap_of_these_bands_eV": 4.2}, "structure": {"cell": {"a": 5.232}, "sites": [["Ho", "4a", 0, 0, 0], ["O", "4c", 0.25, 0.25, 0.25], ["H", "4d", 0.75, 0.75, 0.75]], "relaxed_in": "r²SCAN", "starting_structure": "a calculated one from the Open Quantum Materials Database"}, "ground_state": {"method": "r²SCAN", "program": "our DFT code", "energy_above_hull_meV_per_atom": 0, "magnetic_order_without_4f_moments": "none"}, "notes_on_the_results": {"notes": ["The bands have a gap of 4.20 eV, against a gap of 4.21 eV without spin–orbit coupling. The 4f electrons of Ho are held in the core. That leaves out their moments, which would scatter the carriers, and their levels, which may lie in the gap and trap them.", "Within 0.3 eV of their top, the valence bands have maxima at a point near k = (0.38, 0.38, 0.37) (8 valleys). Here k is in the reciprocal axes of the conventional cell. Valleys with a barrier of under 15 meV between them count as one.", "The highest power factor is sought among the dopings of 10¹⁷ to 10²¹ per cm³ that give the coefficient the carriers' own sign, and leave the Fermi level within 0.5 eV of the gap. At 300, 600 and 900 K it is still rising at one of those limits."]}, "run_times": {"this_property": ["VASP, r²SCAN single point, 2 runs (3 atoms): 7 s (5×5×5 k-mesh, light settings) and 16 s (8×8×8 k-mesh) on 4 vCPUs (AMD EPYC).", "VASP, r²SCAN single point with band energies (3 atoms, 6×6×6 k-mesh, bands at 94 k-points): 39 s on 4 vCPUs (AMD EPYC).", "VASP, r²SCAN+SOC single point with band energies, 3 runs (3 atoms, 6×6×6 k-mesh): from 1.9 min (bands at 45 k-points) to 3.4 min (bands at 183 k-points) on 4 vCPUs (AMD EPYC), summing to 8.5 min.", "BoltzTraP2, band interpolation and Boltzmann transport (3 atoms, 4 bands, 353 irreducible k-points): 11 s on 4 vCPUs (AMD EPYC).", "BoltzTraP2, band interpolation and search for valleys (3 atoms, 4 bands, 353 irreducible k-points): 7 s on 4 vCPUs (AMD EPYC).", "Together these used 39 vCPU-minutes."]}}